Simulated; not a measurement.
{"formula": "SrLaAl3O7", "space_group": "Cmm2", "property": "lattice thermal conductivity", "of": {"temperature_K": 600}, "method": {"name": "the phonons' Boltzmann equation with three-phonon, four-phonon and isotope scattering, and wave-like tunnelling between branches, on forces from r²SCAN", "program": "The DFT code, phono3py 4.13 and FourPhonon 1.3, with our own scripts for the force constants", "known_error": "In our test of r²SCAN near 300 K on 7 crystals with such strongly damped phonons, it was typically a factor of 1.4 from the measured value, and mostly too low."}, "notes": ["The crystal is taken as perfectly ordered, and any mixing of its elements on one kind of site, as in a solid solution, would usually lower the conductivity, and greatly if their masses differ widely.", "The conductivity is a mean over directions, for the perfect lattice as it is at 0 K, whether or not that survives to this temperature.", "The force constants were fitted to the forces in 70 randomly displaced supercells, with Born charges found by perturbation theory with r²SCAN.", "The strongest bonds set the cubic forces' share, which says little of a loosely held atom.", "The carriers' medians are weighted by the heat that each mode carries, and that of the free path needn't be the product of the other two. These medians follow whichever modes still carry the heat, so more scattering can raise them.", "Branches are counted from the lowest at each wavevector.", "The phonons' mesh has 162 wavevectors, and a listed mode's share of the heat is that of all its equivalent wavevectors together. The modes nearest Γ also stand for the longer waves that the mesh misses, so their shares, and those of the lowest frequencies, depend on the mesh. The four-phonon rates are sampled at random, so the lifetime and share of a mode that is scattered mostly that way can be far off.", "Tunnelling between branches is in the conductivity, and is left out of the shares of the heat and of the medians.", "An element's sites are numbered in the order in which the structure lists them.", "Wavevectors q are in the reciprocal axes of the conventional cell.", "The remaining notes are on the crystal's structure and ground state.", "The gap in r²SCAN is typically 20 to 30% too narrow, by our tests."], "caution": "Some of these results are doubtful; see the notes after them.", "structure": {"cell": {"a": 11.126, "b": 11.202, "c": 5.23}, "sites": [["Sr", "4d", 0.161, 0, 0], ["La", "4e", 0, 0.3363, 0.0176], ["Al", "4c", 0.25, 0.25, 0.5092], ["Al", "4d", 0.357, 0, 0.547], ["Al", "4e", 0, 0.1431, 0.4715], ["O", "2a", 0, 0, 0.3463], ["O", "2b", 0, 0.5, 0.6904], ["O", "4d", 0.3664, 0, 0.215], ["O", "4e", 0, 0.1496, 0.8021], ["O", "8f", 0.1238, 0.2134, 0.3189], ["O", "8f", 0.2082, 0.3742, 0.6951]], "relaxed_in": "r²SCAN", "starting_structure": "a calculated one from the Materials Project"}, "values": {"conductivity_W_per_m_K": 2.0, "conductivity_by_axis_W_per_m_K": {"a": 2.0, "b": 2.2, "c": 1.7}, "isotopically_pure_conductivity_W_per_m_K": 2.0, "conductivity_in_100_nm_grains_W_per_m_K": 1.8, "conductivity_by_axis_within_one_100_nm_grain_W_per_m_K": {"a": 1.9, "b": 2.0, "c": 1.4}, "frequency_below_which_heat_is_carried_in_100_nm_grains_cm-1": {"50%": 66, "90%": 442}, "percent_of_heat_by_the_lowest_three_branches_in_100_nm_grains": 56, "lattice_thermal_diffusivity_mm2_per_s": 0.73, "isochoric_heat_capacity_MJ_per_m3_K": 2.75, "heat_carriers": {"median_free_path_nm": 13, "median_speed_km_per_s": 3.0, "median_lifetime_ps": 3.4, "percent_of_heat_capacity_that_carries_half_the_heat": 0.49}, "frequency_below_which_heat_is_carried_cm-1": {"50%": 62, "90%": 413}, "percent_of_heat_by_frequency_cm-1": {"0 to 100": 69, "100 to 200": 8, "200 to 300": 5, "300 to 400": 6, "400 to 500": 5, "500 to 600": 1, "600 to 700": 2, "over 700": 3}, "percent_of_heat_by_branch": {"1": 15, "2": 36, "3": 12, "4": 3, "5": 2, "6": 1, "7 to 72": 31}, "modes_that_carry_the_most_heat": [{"branch": 3, "at": "q = (0, 0, 1/9)", "equivalent_wavevectors": 2, "frequency_cm-1": 47, "speed_km_per_s": 6.5, "lifetime_ps": 11, "percent_of_heat": 8.0}, {"branch": 2, "at": "q = (0, 1/3, 1/9)", "equivalent_wavevectors": 4, "frequency_cm-1": 45, "speed_km_per_s": 3.5, "lifetime_ps": 14, "percent_of_heat": 7.0}, {"branch": 2, "at": "q = (1/3, 0, 1/9)", "equivalent_wavevectors": 4, "frequency_cm-1": 46, "speed_km_per_s": 3.4, "lifetime_ps": 12, "percent_of_heat": 5.6}, {"branch": 2, "at": "q = (0, 1/3, 0)", "equivalent_wavevectors": 2, "frequency_cm-1": 35, "speed_km_per_s": 3.4, "lifetime_ps": 16, "percent_of_heat": 4.8}, {"branch": 2, "at": "q = (1/3, 1/3, 1/9)", "equivalent_wavevectors": 8, "frequency_cm-1": 58, "speed_km_per_s": 3.0, "lifetime_ps": 4.6, "percent_of_heat": 3.2}, {"branch": 2, "at": "q = (1/3, 1/3, 0)", "equivalent_wavevectors": 4, "frequency_cm-1": 54, "speed_km_per_s": 3.1, "lifetime_ps": 6.5, "percent_of_heat": 2.8}, {"branch": 2, "at": "q = (1/3, 0, 0)", "equivalent_wavevectors": 2, "frequency_cm-1": 36, "speed_km_per_s": 3.2, "lifetime_ps": 10.0, "percent_of_heat": 2.8}, {"branch": 1, "at": "q = (0, 1/3, 0)", "equivalent_wavevectors": 2, "frequency_cm-1": 34, "speed_km_per_s": 3.5, "lifetime_ps": 7.2, "percent_of_heat": 2.4}], "heat_capacity_weighted_anharmonic_linewidth_percent_of_frequency": 4.8, "cubic_forces_at_classical_thermal_displacements_percent_of_harmonic": 21, "four_phonon_percent_of_heat_carrying_phonons_scattering": 19, "tunnelling_percent_of_conductivity": 39}, "ground_state": {"method": "r²SCAN", "program": "dft", "energy_above_hull_meV_per_atom": 2, "magnetic_order": "none"}, "notes_on_the_results": {"notes": ["The conductivity would be 22% higher without four-phonon scattering, and unchanged in the relaxation-time approximation.", "Our own correction for the longest sound waves, which phono3py's mesh samples poorly, gives 11% of the conductivity.", "The grains' walls are taken to scatter every phonon. The conductivity in grains includes 0.78 W/(m K) of tunnelling, which was calculated again with the walls' scattering added to the modes' widths. The values by axis within one grain include tunnelling.", "Tunnelling isn't calculated again for the mean values without four-phonon scattering and with one isotope of each element, but is held at 0.78 W/(m K).", "By the fitted force constants, the lowest optical mode at Γ is 69 cm⁻¹, with 66% of its kinetic energy on La and 29% on Sr; and the lowest mode of the waves that double the cell, at q = (1/2, 1/2, 0), is 57 cm⁻¹, with 36% of its kinetic energy on La, 28% on O (10% on O6), 24% on Sr and 12% on Al. A mode can be low because its atoms are heavy, so these shares needn't show which atom is held most loosely.", "At 600 K its phonons are strongly damped. Heat then also shifts their frequencies, which is left out, and can change the value by a third or more.", "A separate calculation of its harmonic spectrum, by frozen waves, found no imaginary mode at its own wavevectors."]}, "run_times": {"this_property": ["Drawing of randomly displaced supercells: 3 s on 4 vCPUs (AMD EPYC).", "r²SCAN single point, 74 runs: from 6 s (72 atoms, 4 k-points) to 34 s (120 atoms, 2×2×2 k-mesh) on 16 vCPUs (AMD EPYC), summing to 15 min.", "r²SCAN DFPT permittivity and Born charges with their ground state (24 atoms, 24 k-points, further k-points of its own for the field's response): 33 s on 4 vCPUs (Intel Xeon 6975P-C).", "phono3py and FourPhonon, phonon Boltzmann transport with three-phonon scattering and randomly sampled four-phonon processes, after a fit of force constants to given forces (24 atoms, 162 three-phonon q-points): 4.5 min on 16 vCPUs (AMD EPYC).", "Together these used 5.3 vCPU-hours."]}}